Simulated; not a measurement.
{"formula": "YRuP", "space_group": "Pnma", "property": "plasma frequency and Fermi velocity", "method": {"name": "r²SCAN", "program": "The DFT code and BoltzTraP2 26.3.1", "known_error": "In our tests on 28 metals, its plasma frequencies missed the measured ones by 13% in the median and were mostly too high, most of all in the magnets Fe and FeSn, at 1.7 and 2.6 times the measured."}, "notes": ["BoltzTraP2 interpolated the bands from 180 irreducible k-points. The sums over the Fermi surface are at 300 K, without spin–orbit coupling. The plasma frequency is Drude's, unscreened. All electrons are taken to have one mean free path λ, which isn't calculated. Correlations that make electrons heavier are left out."], "structure": {"cell": {"a": 6.684, "b": 4.082, "c": 7.503}, "sites": [["Y", "4c", 0.0113, 0.25, 0.1872], ["Ru", "4c", 0.1494, 0.25, 0.5615], ["P", "4c", 0.2922, 0.25, 0.8905]], "relaxed_in": "r²SCAN", "starting_structure": "a calculated one from the Alexandria database"}, "values": {"plasma_frequency_eV": 2.12, "rms_fermi_velocity_1e5_m_per_s": 2.77, "resistivity_times_mean_free_path_1e-16_ohm_m2": 32.3, "lowest_plasma_frequency_eV": 1.71, "highest_plasma_frequency_eV": 2.3, "resistivity_times_mean_free_path_along_best_axis_1e-16_ohm_m2": 26.6, "resistivity_times_mean_free_path_along_worst_axis_1e-16_ohm_m2": 42.0}, "ground_state": {"method": "r²SCAN", "program": "dft", "energy_above_hull_meV_per_atom": 119, "magnetic_order": "none"}, "notes_on_the_results": {"notes": ["The plasma frequency is 2.30 eV along c, 2.28 along b and 1.71 along a, with a root mean square of 2.12. On their own k-mesh, these sums have 0.38 states per eV and atom at the Fermi level.", "The resistivity times λ is 26.6 × 10⁻¹⁶ Ω m² along b, 31.7 along c and 42.0 along a, with a harmonic mean of 32.3.", "The remaining notes are on the crystal's structure and ground state.", "Another structure of this formula, one built by analogy with a form of ScRuP, in space group P-62m, lies 52 meV per atom below the crystal."]}, "run_times": {"this_property": ["r²SCAN single point with band energies, 3 runs (12 atoms, 224 k-points): from 9 s (bands at 75 k-points) to 28 s (bands at 320 k-points) on 16 vCPUs (Intel Xeon), summing to 48 s.", "BoltzTraP2, band interpolation and Boltzmann transport, 2 runs (12 atoms): 2 s (6 bands, 75 irreducible k-points) and 2 s (7 bands, 180 irreducible k-points) on 4 vCPUs (AMD EPYC).", "Together these used 13 vCPU-minutes."]}}